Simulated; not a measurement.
{"formula": "BaMgF4", "space_group": "Cmc2_1", "property": "relaxed structure and ground state", "method": {"name": "BLYP", "program": "dft", "in_general": "The crystal is relaxed with density functional theory in a plane-wave PAW code, using BLYP, a GGA functional, with spin. DFT starts from a learned potential's guess (PET-MAD or PET-OMat) where that lies near the starting structure, and from the starting structure too where the guess goes far. A few collinear magnetic orders are tried wherever a moment survives, and the relaxation keeps the starting symmetry unless such an order lowers it. All this is at 0 K, for perfectly ordered crystals, without zero-point energy, spin–orbit coupling, a Hubbard U or long-range dispersion forces."}, "structure": {"cell": {"a": 4.172, "b": 15.07, "c": 5.971}, "sites": [["Ba", "4a", 0, 0.1519, 0], ["Mg", "4a", 0, 0.4173, 0.0432], ["F", "4a", 0, 0.0789, 0.5594], ["F", "4a", 0, 0.305, 0.2296], ["F", "4a", 0, 0.3405, 0.7745], ["F", "4a", 0, 0.4722, 0.3617]], "relaxed_in": "BLYP", "starting_structure": "a measured one from the Crystallography Open Database", "before_relaxation": {"space_group": "Cmc2_1", "cell": {"a": 4.127, "b": 14.515, "c": 5.82}, "sites": [["Ba", "4a", 0, 0.1483, 0], ["Mg", "4a", 0, 0.4145, 0.0342], ["F", "4a", 0, 0.0789, 0.5434], ["F", "4a", 0, 0.3045, 0.2297], ["F", "4a", 0, 0.3347, 0.7692], ["F", "4a", 0, 0.4755, 0.345]]}}, "values": {"volume_Å3_per_atom": 15.64, "density_g_per_cm3": 4.2, "formation_energy_eV_per_atom": -3.863, "band_gap_eV": 6.78, "least_direct_gap_eV": 6.92, "magnetic_order": "none"}, "measured": ["Measured at 250 K: a = 4.127 Å, b = 14.515 Å and c = 5.820 Å (Posse et al., Acta Crystallographica B, 2009; COD 2104451). The relaxed volume is 7.7% larger. In the measured cell, the relaxed fractional coordinates put every atom within 0.09 Å of its measured place."], "notes_on_the_results": {"notes": ["Relaxed BaMgF₄: space group Cmc2_1, 12 atoms in the primitive cell, 15.64 Å³ per atom, 4.20 g/cm³", "Neighbours: Ba has 11 F at 2.66 to 3.52 Å [2 more F at 4.04 Å]. Mg has 6 F at 1.98 to 2.09 Å [MgF₆ octahedron, angles 80 to 100°]. F1 has 2 Mg at 2.09 Å (174° apart) and 3 Ba (1 at 2.85, 1 at 3.50 and 1 at 3.52 Å). F2 has 1 Mg at 2.03 Å and 3 Ba (1 at 2.68 and 2 at 2.72 Å). F3 has 1 Mg at 1.98 Å and 3 Ba (2 at 2.66 and 1 at 3.14 Å). F4 has 2 Mg at 1.99 and 2.07 Å (147° apart) and 2 Ba at 2.92 Å. The shortest Ba–Mg distance is 3.59 Å and Mg–Mg 3.89 Å.", "Formation energy: −3.863 eV per atom, from bcc Ba (space group Im-3m), hcp Mg (space group P6_3/mmc) and F₂ molecules.", "Magnetism: no moments survive from a start with parallel spins.", "Band gap (BLYP): 6.78 eV, indirect, from a point near k = (0.47, 0.17, 0) to Γ. The least direct gap is 6.92 eV, at Γ. Here k is in the reciprocal axes of the conventional cell."]}, "run_times": {"this_calculation": ["BLYP single point, 2 runs (12 atoms): 7 s (200 k-points) and 13 s (48 k-points, spin-polarised) on 4 vCPUs (AMD EPYC).", "BLYP relaxation (12 atoms, 48 k-points, 12 steps): 35 s on 4 vCPUs (AMD EPYC).", "BLYP single point with band energies, 2 runs (12 atoms, 48 k-points): 6 s (bands at 15 k-points) and 13 s (bands at 83 k-points) on 4 vCPUs (AMD EPYC).", "Together these used 4.9 vCPU-minutes."]}}